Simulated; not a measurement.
{"formula": "Pd4CuAl", "space_group": "C2/m", "property": "relaxed structure and formation energy", "method": {"name": "r²SCAN", "program": "dft", "known_error": "On alloys and other crystals with few anions or none in our tests, it missed measured formation enthalpies by 0.05 eV per atom and volumes by 1.5% on average. Its competing phases and elements may have used one too. Put on one zero, their energies agreed within 0.13 meV per atom in nine of ten, but about one magnetic run in fifty ended in another state."}, "notes": ["A learned potential took the relaxation's first steps, and DFT finished it. No distortion of lower symmetry was looked for, except any that an order of spins or orbitals brings, so the crystal may be unstable against one.", "The hull is built from a list of measured and predicted phases of these elements, in the same method. Most of those were relaxed by a learned potential and then loosely by DFT, which in a few left the potential's cell as it was.", "In our tests the cohesive energies of 22 transition metals missed by 0.4 eV per atom on average, and a compound carries its elements' errors in proportion.", "The states at the Fermi level are averaged over about 0.1 eV.", "A label such as Pd1 counts that element's sites, in the structure's order.", "The formation energy is relative to fcc Pd (ferromagnetic in r²SCAN, unlike the real metal; the moments lower it by about 10 meV per atom), fcc Cu and fcc Al."], "values": {"formation_energy_eV_per_atom": -0.494, "energy_above_hull_meV_per_atom": 8, "cohesive_energy_eV_per_atom": 4.48, "band_gap_eV": 0.0, "states_at_fermi_level_per_eV_per_atom": 0.32, "unenhanced_sommerfeld_coefficient_mJ_per_K2_per_mol_of_atoms": 0.75, "density_g_per_cm3": 10.19, "volume_Å3_per_atom": 14.02, "magnetic_order": "none", "dimensions_of_bonding": 3, "is_polar": false, "nearest_neighbours_Å": {"Pd–Al": 2.55, "Pd–Cu": 2.57}, "neighbours": {"Pd1": "2 Al at 2.55 Å, 2 Cu at 2.58 Å and 8 Pd at 2.82 to 2.89 Å", "Pd2": "2 Al at 2.56 Å, 2 Cu at 2.57 Å and 8 Pd at 2.81 to 2.89 Å", "Cu": "8 Pd (4 at 2.57 and 4 at 2.58 Å), 2 Al at 2.86 Å and 2 Cu at 2.88 Å [distorted cuboctahedron]", "Al": "8 Pd (4 at 2.55 and 4 at 2.56 Å), 2 Cu at 2.86 Å and 2 Al at 2.88 Å [distorted cuboctahedron]"}, "lowest_mixture_of_other_formulas": [{"formula": "Pd6Cu2Al", "space_group": "Fmmm", "share_of_atoms": 0.5, "formation_energy_eV_per_atom": -0.371, "structure_is_from": "Alexandria"}, {"formula": "Pd6CuAl2", "space_group": "Fmmm", "share_of_atoms": 0.5, "formation_energy_eV_per_atom": -0.614, "structure_is_from": "Alexandria"}], "energy_above_that_mixture_meV_per_atom": -2}, "structure": {"cell": {"a": 10.619, "b": 2.88, "c": 5.714, "beta": 105.67}, "sites": [["Pd", "4i", 0.3464, 0, 0.1765], ["Pd", "4i", 0.3464, 0, 0.67], ["Cu", "2a", 0, 0, 0], ["Al", "2c", 0, 0, 0.5]], "relaxed_in": "r²SCAN", "before_relaxation": {"source": "a calculated one from the Alexandria database", "space_group": "C2/m", "cell": {"a": 10.71, "b": 2.91, "c": 5.798, "beta": 105.64}, "sites": [["Pd", "4i", 0.3461, 0, 0.1775], ["Pd", "4i", 0.3465, 0, 0.6695], ["Cu", "2a", 0, 0, 0], ["Al", "2c", 0, 0, 0.5]]}}, "notes_on_the_results": {"notes": ["The crystal lies 8 meV per atom above another structure of this formula, one built by analogy with a form of Pd₄CuGa, in space group Cmmm. That structure has a formation energy of −0.502 eV per atom and 14.0 Å³ per atom, and is listed with 6 atoms in its primitive cell. On its own mesh of k-points, that structure's gap is zero in r²SCAN.", "The relaxed crystal is itself among the listed phases, one from Alexandria.", "No lower state came from starting with parallel spins."]}, "run_times": {"relaxation_and_ground_state": ["The learned potential PET-MAD, first guess at the structure, which DFT may not use (6 atoms): 10 s on 4 vCPUs (AMD EPYC).", "r²SCAN single point, 5 runs (6 atoms): from 10 s (108 k-points, spin-polarised) to 24 s (1,125 k-points) on 4 vCPUs (AMD EPYC), summing to 84 s.", "r²SCAN relaxation, 2 runs (6 atoms): 15 s (525 k-points, 6 steps) and 15 s (1,125 k-points, 4 steps) on 16 vCPUs (AMD EPYC).", "r²SCAN single point with band energies (6 atoms, 525 k-points, bands at 741 k-points): 14 s on 16 vCPUs (AMD EPYC).", "Together these used 18 vCPU-minutes."]}}